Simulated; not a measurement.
{"formula": "Ta3V2Mo", "space_group": "Cmmm", "property": "magnetic ground state among collinear orders", "method": {"name": "r²SCAN", "program": "dft", "known_error": "On metals of V to Ni other than oxides and halides in our tests, it told rightly whether a magnet has a net moment or is an antiferromagnet in 82 of 96, made strong magnets' net moments 14% too large on average, and gave moments to 13 of 22 that have no magnetic order. Its competing phases and elements may have used any of our builds. Put on one zero, their energies agreed within 0.13 meV per atom in nine of ten, but about one magnetic run in fifty ended in another state."}, "notes": ["The moments are spins alone, and a site's is that within a sphere whose radius is about 0.4 of its atom's shortest bond.", "A label such as Ta1 counts that element's sites, in the structure's order.", "The values with spin–orbit coupling rest on a further run, with no atom moved and the spins started along c. All the others leave it out.", "Plain r²SCAN's moments in the antiferromagnetic metals that we tested were about right where the measured ones are large, but 1 to 2 μB too high where those are about 2 μB or less. Plain r²SCAN also gives moments, small or large, to many metals that have no magnetic order.", "r²SCAN's large moments on V made several metals' volumes over 5% too large in our tests."], "caution": "Some of these results are doubtful; see the notes after them.", "values": {"magnetic_order": "antiferromagnetic", "kind_of_order_is_decided_in_this_method": true, "net_moment_μB_per_formula_unit": 0.0, "site_moments_μB": {"Ta1": [0.07, -0.07, 0.04, -0.04], "Ta2": [0.07, -0.07, 0.03, -0.03], "V1": [1.52, -1.52], "V2": [1.4, -1.4], "V3": [1.15, -1.15], "Mo": [0.04, -0.04]}, "with_spin_orbit": {"sizes_of_spin_moments_μB": {"V": {"from": 1.16, "to": 1.52}}}, "without_it_on_the_same_k_points": {"sizes_of_spin_moments_μB": {"V": {"from": 1.17, "to": 1.55}}}, "list_of_orders": [{"order": "the ground state's order (spins opposed in all of the V1–V3 pairs at 3.19 Å, half of the V1–V2 pairs at 3.19 Å and none of the V3–V3 pairs at 3.20 Å)", "energy_meV_per_magnetic_atom": -10.8}, {"order": "spins opposed in all of the V1–V3 pairs at 3.19 Å, all of the V1–V2 pairs at 3.19 Å and all of the V3–V3 pairs at 3.20 Å", "energy_meV_per_magnetic_atom": -5.6}, {"order": "spins opposed in all of the V1–V3 pairs at 3.19 Å, half of the V1–V2 pairs at 3.19 Å and all of the V3–V3 pairs at 3.20 Å", "energy_meV_per_magnetic_atom": -0.9}, {"order": "spins opposed in all of the V1–V3 pairs at 3.19 Å, all of the V1–V2 pairs at 3.19 Å and none of the V3–V3 pairs at 3.20 Å", "energy_meV_per_magnetic_atom": 0}]}, "structure": {"cell": {"a": 4.508, "b": 13.574, "c": 6.387}, "sites": [["Ta", "4k", 0, 0, 0.2508], ["Ta", "8n", 0, 0.332, 0.2507], ["V", "2b", 0.5, 0, 0], ["V", "2c", 0.5, 0, 0.5], ["V", "4i", 0, 0.1674, 0], ["Mo", "4j", 0, 0.164, 0.5]], "relaxed_in": "r²SCAN", "starting_structure": "a calculated one from the Alexandria database"}, "ground_state": {"method": "r²SCAN", "program": "dft", "energy_above_hull_meV_per_atom": 72}, "notes_on_the_results": {"notes": ["By their coarse meshes of k-points, the list's energies can be several meV off.", "Spins are opposed in half of the V1–V2 pairs at 3.19 Å and in all of the V1–V3 pairs at 3.20 Å.", "This is the lowest state found from 21 collinear starts. The list's distances and energies, per V, are from rougher runs with fewer k-points, on the structure relaxed from parallel spins. With the two compared states relaxed and with the full k-points, this state lies 11.8 meV per V below the state that parallel spins led to. Some spins of a parallel start turned over by themselves, so there is no relaxed parallel state to compare with. The list leaves out further states, from +10.7 up."]}}